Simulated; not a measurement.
{"formula": "YAu6In", "space_group": "Pmm2", "property": "band gap", "method": {"name": "HSE06, without phonons or spin–orbit coupling", "program": "dft", "known_error": "In our tests HSE06 closed several narrow gaps, of up to 0.3 eV, and an optical one of 0.75 eV. A zero can also be false where the real crystal has a lower symmetry."}, "values": {"band_gap_eV": 0.0, "band_gap_with_spin_orbit_eV": null}, "structure": {"cell": {"a": 5.015, "b": 5.879, "c": 5.168}, "sites": [["Y", "1a", 0, 0, 0], ["Au", "1b", 0, 0.5, 0.0021], ["Au", "1c", 0.5, 0, 0.6807], ["Au", "2g", 0, 0.2584, 0.5007], ["Au", "2h", 0.5, 0.2504, 0.1859], ["In", "1d", 0.5, 0.5, 0.6914]], "relaxed_in": "r²SCAN", "starting_structure": "a calculated one from the Open Quantum Materials Database"}, "ground_state": {"method": "r²SCAN", "program": "dft", "energy_above_hull_meV_per_atom": 41, "band_gap_eV": 0.0, "band_gap_with_spin_orbit_eV": 0.0, "magnetic_order": "none"}, "notes_on_the_results": {"notes": ["HSE06 with spin–orbit coupling wasn't run, since so plain a metal would have no gap with it either.", "The remaining notes are on the crystal's structure and ground state.", "Another structure of this formula, one from Alexandria in space group C2/m, lies 12 meV per atom below the crystal."]}, "run_times": {"this_property": ["HSE06 single point with band energies (8 atoms, 108 k-points, bands at 11 k-points): 33 s on 16 vCPUs (AMD EPYC)."]}}